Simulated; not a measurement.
{"formula": "MgCrTi(PO4)3", "space_group": "R3c", "property": "magnetic ground state among collinear orders", "method": {"name": "r²SCAN+U (U = 1 eV on Cr and 1.4 eV on Ti)", "program": "dft", "known_error": "On oxides and halides with a U in our tests, it told rightly whether a magnet has a net moment or is an antiferromagnet in 158 of 184, missed measured ordered moments by 0.3 μB on average, and gave an order to 10 of 11 that really have none. Its competing phases and elements may have used one too. Put on one zero, their energies agreed within 0.13 meV per atom in nine of ten, but about one magnetic run in fifty ended in another state."}, "notes": ["The moments are spins alone, and a site's is that within a sphere whose radius is about 0.4 of its atom's shortest bond.", "In our tests on oxides, the gap in r²SCAN with a U missed measured ones by 0.5 eV on average, and was about as often too wide as too narrow."], "caution": "Some of these results are doubtful; see the notes after them.", "values": {"magnetic_order": "ferromagnetic", "kind_of_order_is_decided_in_this_method": false, "net_moment_μB_per_formula_unit": 3.0, "magnetisation_T": 0.16, "site_moments_μB": {"Cr": 2.38}, "list_of_orders": [{"order": "parallel spins", "energy_meV_per_magnetic_atom": 0}, {"order": "spins opposed in 1/3 of the Cr–Cr pairs at 5.98 Å", "energy_meV_per_magnetic_atom": 0.2}, {"order": "spins opposed in half of the Cr–Cr pairs at 5.98 Å", "energy_meV_per_magnetic_atom": 0.3}, {"order": "spins opposed in 2/3 of the Cr–Cr pairs at 5.98 Å", "energy_meV_per_magnetic_atom": 0.4}, {"order": "spins opposed in all of the Cr–Cr pairs at 5.98 Å", "energy_meV_per_magnetic_atom": 0.5}]}, "structure": {"cell": {"a": 8.514, "c": 20.47}, "sites": [["Mg", "6a", 0, 0, 0.0003], ["Cr", "6a", 0, 0, 0.1398], ["Ti", "6a", 0, 0, 0.3549], ["P", "18b", 0.0002, 0.294, 0.2477], ["O", "18b", 0.0056, 0.1928, 0.3095], ["O", "18b", 0.0202, 0.1832, 0.924], ["O", "18b", 0.142, 0.4681, 0.8538], ["O", "18b", 0.1667, 0.4849, 0.2411]], "relaxed_in": "r²SCAN+U (U = 1 eV on Cr and 1.4 eV on Ti)", "starting_structure": "a calculated one from the Materials Project"}, "ground_state": {"method": "r²SCAN+U", "program": "dft", "energy_above_hull_meV_per_atom": 4}, "notes_on_the_results": {"notes": ["By their coarse meshes of k-points, the list's energies can be several meV off.", "The lowest orders that were compared lie within 1 meV per magnetic atom of each other, so in this method the crystal would order only below about 10 K, if at all, unless other pairs of spins couple more strongly.", "The magnetic order is undecided, since the lowest states are too close to rank with confidence. One of them has opposed spins and no net moment, and the values are for another.", "This is the lowest state found from six collinear starts. The list's distances and energies, per Cr, are from rougher runs with fewer k-points, on the structure relaxed from parallel spins. With the full k-points, and relaxed only where that promised a gain, the best other state lies 0.2 meV per Cr higher. In the rougher runs, an opposed order at +0.5 meV per Cr has a gap in r²SCAN+U that is 0.13 eV wider than parallel spins'. The list leaves out the state without moments, which lies at +3313."]}}